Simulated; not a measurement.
{"formula": "YAlGe", "space_group": "Cmcm", "property": "surface energy and work function", "of": {"face": "(0 0 1)", "termination": "half a plane of Al, with YGe at 1.44 Å beneath it as cut"}, "method": {"name": "r²SCAN on a slab", "program": "dft", "known_error": "In our r²SCAN tests, work functions were 0.2 eV too low on average and up to 0.7 (37 faces of 16 crystals), and five elements' mean surface energies within 21% of measurement; compounds' are untested."}, "notes": ["The surface stress is rough: in our test on one face of a metal, it went from 0.8 to 1.9 N/m with the mesh and the thickness.", "The cut leaves half of one plane on each side, and a face that ends in a whole plane can have very different values.", "The cut breaks 9.5 Al–Ge (2.71 Å), 9.5 Y–Al (3.18 Å), 9.5 Y–Ge (3.01 Å) and 4.7 Al–Al (2.88 Å) bonds per nm², for the two new faces together.", "The slab is bare and stoichiometric. A learned potential (PET-OMat) chose its cut and starting positions, from which r²SCAN relaxed it. A reconstruction may have been missed, and no other thickness was tried."], "caution": "The crystal's structure or ground state is in some doubt; see the notes after the results.", "values": {"surface_energy_J_per_m2": 1.15, "work_function_eV": 4.0, "tensile_surface_stress_averaged_over_directions_N_per_m": 1.2, "outer_atoms_move_out_from_slab_middle_A": {"Al": -0.2}}, "structure": {"cell": {"a": 4.032, "b": 10.476, "c": 5.758}, "sites": [["Y", "4c", 0, 0.3101, 0.25], ["Al", "4a", 0, 0, 0], ["Ge", "4c", 0, 0.6049, 0.25]], "relaxed_in": "r²SCAN", "starting_structure": "a measured one from the Crystallography Open Database", "slab": {"atoms": 36, "thickness_A": 17.3, "surface_cell": {"a": 4.03, "b": 10.48, "gamma": 90.0}}}, "ground_state": {"method": "r²SCAN", "program": "dft", "energy_above_hull_meV_per_atom": 0, "magnetic_order": "none"}, "notes_on_the_results": {"notes": ["Another cut of this face gives 1.16 J/m², as the mean of its two sides.", "The remaining notes are on the crystal's structure and ground state.", "Learned potentials relaxed some other structures of this formula and put them higher, and DFT didn't calculate them, so one may still be lower."]}, "run_times": {"this_property": ["The learned potential PET-OMat, first guess at the structure, which DFT may not use (6 atoms): 10 s on 4 vCPUs (AMD EPYC).", "The learned potential PET-OMat, screening and relaxations of candidate slabs, 3 runs (at most 112 atoms): from 27 s (1 face) to 2.1 min (12 faces) on 16 vCPUs (AMD EPYC), summing to 3.0 min.", "r²SCAN relaxation in a fixed cell, 5 runs (cell with vacuum): from 16 s (18 atoms, 63 k-points, 4 steps) to 57 s (36 atoms, 36 k-points, 5 steps) on 16 vCPUs (AMD EPYC), summing to 3.0 min.", "r²SCAN single point, 10 runs: from 10 s (6 atoms, 2,352 k-points) to 53 s (36 atoms, 84 k-points, cell with vacuum) on 16 vCPUs (AMD EPYC), summing to 4.2 min.", "Together these used 2.7 vCPU-hours.", "These runs were for 5 cuts of its faces together."]}}